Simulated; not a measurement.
{"formula": "RbOH·H2O", "space_group": "Cmc2_1", "property": "point defect", "of": {"defect": "Ca on Rb's site"}, "method": {"name": "r²SCAN supercell at one k-point, searched from several starting structures in PBEsol, relaxed in VASP, given its energies by single points in our DFT code, corrected for its size, and set against HSE06's band edges", "program": "VASP 6.6.1 for the supercells' structures, with our DFT code for their energies, our DFT code for the band edges and the permittivity, and pydefect 0.10.1 for the correction", "known_error": "Twenty donors' levels were 0.15 eV from measured ones on average, but the seven deeper than 0.1 eV were 0.4 off and the worst 1.4; formation energies were 0.5 eV off for Schottky and Frenkel pairs, nearly all in halides, and a like calculation of neutral oxygen vacancies was 0.8 eV off. All those tests but the oxygen vacancies' had VASP's energies for the supercells, and not our DFT code's. The cells weren't relaxed again in our DFT code, which would usually change the energies only slightly."}, "notes": ["Charges from +1 to −1 were calculated, in a supercell of 72 atoms whose images lie 10.3 Å apart. There, at one mean-value k-point, away from Γ, VASP relaxed eleven defect structures with PBEsol, and then, with r²SCAN, the best at each charge that the defect held. A relaxation stops, often at its first step in the second functional, once it is predicted to gain under 4 meV more in the first or 8 meV in the second, and that gain is counted. One that runs out of steps may have up to 50 meV left. The size correction (after Kumagai and Oba) uses a static permittivity of 5.1 to 8.0 by axis.", "The remaining notes are on the crystal's structure and ground state.", "The gap in r²SCAN is typically 20 to 30% too narrow, by our tests."], "caution": "Some of these results are doubtful; see the notes after them.", "structure": {"cell": {"a": 4.225, "b": 10.909, "c": 5.973}, "sites": [["Rb", "4a", 0, 0.1526, 0], ["O", "4a", 0, 0.1592, 0.4905], ["O", "4a", 0, 0.4666, 0.1015], ["H", "4a", 0, 0.4892, 0.2582], ["H", "8b", 0.1914, 0.1088, 0.5355]], "relaxed_in": "r²SCAN", "starting_structure": "a calculated one from the Materials Project"}, "values": {"host_band_gap_eV": 6.14, "stable_charges": [1, 0], "transition_levels": [{"charges": "+1/0", "above_valence_band_eV": 5.99, "below_conduction_band_eV": 0.15, "kind": "shallow donor"}], "formation_energy_with_fermi_level_at_valence_band_top_eV": {"+1": -2.14, "0": 3.85, "-1": 10.26}, "formation_energy_with_fermi_level_in_mid_gap_eV": null, "growth_for_these_energies": {"favours_the_defect": "most", "chemical_potentials_from_elements_at_0_K_eV": {"Ca": -4.57, "Rb": -1.52}, "in_equilibrium_with": ["H₂ gas at 1000 K and 1 bar", "solid Ca(OH)₂ from the Materials Project"]}}, "ground_state": {"method": "r²SCAN", "program": "our DFT code", "energy_above_hull_meV_per_atom": 0, "magnetic_order": "none"}, "notes_on_the_results": {"notes": ["Aligned by the mean electrostatic potential, HSE06's valence-band top lies 0.79 eV below r²SCAN's, and its conduction-band bottom 0.28 eV above r²SCAN's, whose gap is 5.07 eV with the supercell's settings. Unless it is said below, a deep level stays put while those edges move, so its depth changes by that edge's shift.", "The formation energies and levels are from single points in our DFT code with r²SCAN, at the same k-point, on the structures that VASP relaxed: the perfect cell's and the defect's at charges of +1, 0 and −1. The elements' energies are our DFT code's too, as the chemical potentials are. The structures, the spins, the orbitals that decide which states count and the band masses are VASP's. So are r²SCAN's own gap and band edges above.", "The level (+1/0) is shallow: no deeper state of its electron was found by a search that began in PBEsol, and a hydrogen-like model with a calculated band mass of 0.45 free-electron masses binds it by roughly 0.15 eV. No negative state was found to be stable in the gap (though the crossing (+1/−1) lies only 0.06 eV inside the conduction band).", "At a charge of +1, it has 8 O at 2.41 to 3.56 Å and 10 H at 2.76 to 3.03 Å, where Rb had 12 H at 2.92 to 3.33 Å and 10 O at 2.93 to 3.48 Å (of which 2 O are now 3.75 Å away and 2 H are now 3.26 Å away), and one O atom has moved 0.9 Å towards the defect's site.", "At a charge of −1 it or the atoms near it can rearrange, but the best such structure that was found misses being stable by 0.27 eV where it comes nearest: it has 6 H at 2.33 to 3.16 Å and 4 O at 2.34 to 2.58 Å, where Rb had 12 H at 2.92 to 3.33 Å and 10 O at 2.93 to 3.48 Å (of which 6 O are now 3.81 to 4.74 Å away and 6 H are now 3.79 to 4.24 Å away), and lies 0.9 Å off the site, and 2 H atoms have moved 1.8 Å off their sites.", "At a charge of 0 and −1 at least one starting structure didn't settle, or rearranged the whole cell, and is left out. At a charge of −1 the extra electrons spread widely from each of the search's usual starting structures that settled in PBEsol, whose conduction band lies too low. So four distorted starting structures were relaxed again at a k-point where that band lies 0.95 eV higher. The lowest structure that kept those electrons localised was relaxed in r²SCAN at the usual k-point, and kept them there too.", "H₂ and O₂ are taken as no richer than at 1000 K and 1 bar, and all else is at 0 K. With the Fermi level less than 2.14 eV above the valence-band top its energy is below zero, so it would form until it had pushed the Fermi level back.", "Only the nearest neighbours are listed, so longer bonds may be left out. HSE06 often makes so wide a gap too narrow, by a few tenths of an eV or, in the widest, by over 2 eV, so levels may lie further from one edge or both than is given, and one just inside the true gap may be missed. The edges' error also passes into the formation energies of charged states, and of those with a shallow or localised carrier.", "Another form of this crystal is 1 meV per atom lower, so this one may be unstable to a distortion that this supercell can't hold.", "At one or more charges, the potentials at the distant atoms, on which the correction for the supercell's size is aligned, disagree among themselves. So that correction is unusually uncertain there, and the values that it's likeliest to spoil aren't given."]}, "run_times": {"this_property": ["Our DFT code, r²SCAN single point (12 atoms, 80 k-points): 7 s on 4 vCPUs (Intel Xeon).", "Our DFT code, HSE06 single point with band energies (12 atoms, 48 k-points, bands at 1 k-point): 20 s on 16 vCPUs (Intel Xeon).", "Our DFT code, r²SCAN single point with band energies (12 atoms, 144 k-points, bands at 4 k-points): 13 s on 4 vCPUs (Intel Xeon).", "Our DFT code, r²SCAN DFPT Γ-point phonons, permittivity and Born charges with their ground state (12 atoms, 80 k-points, further k-points of its own for the field's response): 17 s on 16 vCPUs (AMD EPYC).", "pydefect, finite-size charge corrections, 11 runs: 2 to 3 s each on 4 vCPUs (AMD EPYC), summing to 28 s.", "Our DFT code, r²SCAN single point, 4 runs (72 atoms, 1 k-point): from 23 s to 44 s (spin-polarised) on 4 vCPUs (Intel Xeon), summing to 2.0 min.", "Its runs, timed or not, include those on the perfect crystal, and any on an element, but not those behind its hull of competing phases."]}}